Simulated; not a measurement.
{"series": "on bare β-Si₃N₄(0001): HY dissociates at a bond to H", "what_changes": "the molecule HY", "about": "These values are gathered from the members' own records, and the series may have further members that aren't given here. A pair of members is compared in the methods that have both. The methods disagree on it if two put it in opposite orders, each by more than any stated margin, and it's otherwise too close to tell if one is within that margin. Signs are counted likewise. A percentage is null where the mean size is within the margin. Agreement between methods doesn't show that they're right.", "quantities": [{"quantity": "the adsorption energy, in eV", "methods_and_checks": ["Plane-wave PAW DFT on slabs in VASP 6.6.1, with no zero-point terms. A learned potential proposed the structures, r²SCAN+rVV10 converged them, and any other method is a single point on those. This sort of step missed our check against measurements. Against 2 measured activation energies of water's and methanol's sticking on Si(001), with zero-point terms added, r²SCAN+rVV10 was off by 0.45 eV on average (123% of their mean size), and too low in each. On the same structures the error was 0.27 eV (74%) in HSE06-D3(BJ), 0.33 eV (92%) in rev-vdW-DF2, 0.15 eV (40%) in RPBE. An apparent activation energy of sticking is only a rough measure of the saddle's energy from the gas. No precursor was checked. These checks, and any counts of repeated searches, are from calculations in our DFT code, another code. On our DFT code's structures for 81 cases, VASP's barriers and energies differed from that code's by a mean 0.016 eV in r²SCAN+rVV10 (1.4% of their mean size), by 0.009 eV or less in HSE06-D3(BJ) and RPBE (under 1%), and by 0.031 eV in rev-vdW-DF2 (3%). In the 38 quickest of 64 cases that were repeated whole, r²SCAN+rVV10's values differed by a median 0.013 eV (1%). But three of those searches ended with another path or site, and had values up to fourfold, or 1.5 eV, apart. RPBE has no dispersion term, so can put a state that dispersion binds, as it does a large adsorbed molecule, far too high. The methods' agreement is therefore also counted without it."], "members": [{"member": "H₂", "HSE06-D3(BJ)": -0.39, "rev-vdW-DF2": -0.26, "RPBE": -0.03}, {"member": "H₂S", "r²SCAN+rVV10": -1.55, "HSE06-D3(BJ)": -1.63, "rev-vdW-DF2": -1.46, "RPBE": -0.88}, {"member": "MeOH", "note": "Its value was withheld."}, {"member": "N₂H₄", "r²SCAN+rVV10": -3.1, "HSE06-D3(BJ)": -3.1, "rev-vdW-DF2": -2.88, "RPBE": -2.18}]}, {"quantity": "the reaction energy, in eV", "methods_and_checks": ["Plane-wave PAW DFT on slabs in VASP 6.6.1, with no zero-point terms. A learned potential proposed the structures, r²SCAN+rVV10 converged them, and any other method is a single point on those. This sort of step missed our check against measurements. Against 2 measured activation energies of water's and methanol's sticking on Si(001), with zero-point terms added, r²SCAN+rVV10 was off by 0.45 eV on average (123% of their mean size), and too low in each. On the same structures the error was 0.27 eV (74%) in HSE06-D3(BJ), 0.33 eV (92%) in rev-vdW-DF2, 0.15 eV (40%) in RPBE. An apparent activation energy of sticking is only a rough measure of the saddle's energy from the gas. No precursor was checked. These checks, and any counts of repeated searches, are from calculations in our DFT code, another code. On our DFT code's structures for 81 cases, VASP's barriers and energies differed from that code's by a mean 0.016 eV in r²SCAN+rVV10 (1.4% of their mean size), by 0.009 eV or less in HSE06-D3(BJ) and RPBE (under 1%), and by 0.031 eV in rev-vdW-DF2 (3%). In the 38 quickest of 64 cases that were repeated whole, r²SCAN+rVV10's values differed by a median 0.013 eV (1%). But three of those searches ended with another path or site, and had values up to fourfold, or 1.5 eV, apart. RPBE has no dispersion term, so can put a state that dispersion binds, as it does a large adsorbed molecule, far too high. The methods' agreement is therefore also counted without it."], "members": [{"member": "H₂", "r²SCAN+rVV10": -2.88, "HSE06-D3(BJ)": -2.99, "rev-vdW-DF2": -2.67, "RPBE": -2.44}, {"member": "H₂O", "note": "Its own record lists a doubt.", "r²SCAN+rVV10": -4.17, "HSE06-D3(BJ)": -4.13, "rev-vdW-DF2": -3.85, "RPBE": -3.36}, {"member": "H₂S", "r²SCAN+rVV10": -3.38, "HSE06-D3(BJ)": -3.52, "rev-vdW-DF2": -3.16, "RPBE": -2.59}, {"member": "MeOH", "r²SCAN+rVV10": -4.01, "HSE06-D3(BJ)": -3.98, "rev-vdW-DF2": -3.71, "RPBE": -3.03}, {"member": "N₂H₄", "r²SCAN+rVV10": -3.65, "HSE06-D3(BJ)": -3.68, "rev-vdW-DF2": -3.39, "RPBE": -2.69}], "agreement": {"margin": 0.03, "all methods but RPBE": {"on_each_member's_sign": {"agree": 5, "disagree": 0}, "on_each_pair's_order": {"agree": 10, "disagree": 0}}, "all methods": {"on_each_member's_sign": {"agree": 5, "disagree": 0}, "on_each_pair's_order": {"agree": 10, "disagree": 0}}, "HSE06-D3(BJ) against r²SCAN+rVV10": {"on_each_member's_sign": {"agree": 5, "disagree": 0}, "on_each_pair's_order": {"agree": 10, "disagree": 0}, "mean_difference": -0.042, "mean_absolute_difference_as_percent_of_the_mean_size": 1.9, "mean_absolute_difference_in_changes_between_members_as_percent_of_their_mean_size": 15.6}, "rev-vdW-DF2 against r²SCAN+rVV10": {"on_each_member's_sign": {"agree": 5, "disagree": 0}, "on_each_pair's_order": {"agree": 10, "disagree": 0}, "mean_difference": 0.262, "mean_absolute_difference_as_percent_of_the_mean_size": 7.2, "mean_absolute_difference_in_changes_between_members_as_percent_of_their_mean_size": 9.3}, "RPBE against r²SCAN+rVV10": {"on_each_member's_sign": {"agree": 5, "disagree": 0}, "on_each_pair's_order": {"agree": 10, "disagree": 0}, "mean_difference": 0.796, "mean_absolute_difference_as_percent_of_the_mean_size": 22.0, "mean_absolute_difference_in_changes_between_members_as_percent_of_their_mean_size": 38.9}}}]}